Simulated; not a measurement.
{"formula": "Y4Mg3Ru", "space_group": "P4/mmm", "property": "orbital make-up of the electronic states", "method": {"name": "r²SCAN, with Löwdin's projections of the states", "program": "our DFT code", "known_error": "In our tests on 61 crystals, our DFT code and VASP agreed within 0.05 eV on a centre and 1 point on a share nine times in ten, but another choice of orbitals often changes a share by 10 to 60% of itself, and typically moves a centre by 0.1 eV, or by 0.3 for an early metal's d and 0.7 for a metal's p."}, "notes": ["Our DFT code projects the states on free atoms' orbitals, made orthogonal by Löwdin's method, and our own script averages over energy, so counts and shares are approximate.", "A shell's centre is the mean energy of the middle 80% of its filled states, over all its element's atoms, and its marks are the means around their 10% and 90% points. Its count includes its share of the bonds, so a formally empty shell has one too.", "Energies are from the Fermi level, and states are counted down to −12 eV, or −17 for Y 4d. A shell may have gaps between its marks, so its centre is a mean and needn't be a level. Weight in a distant band can pull a mark far out, and the centre too.", "Densities of states are of both spins, and are converged to about 5%, except beside narrow peaks and in dips. Those at the Fermi level are averaged over about 0.1 eV, so beside a steep edge they take in its tail.", "The rest of the states lies in shells that aren't named, such as most elements' outer s, or in no orbital, as between the atoms. Most metals' empty p shells aren't projected on, so their neighbours' counts and shares take in part of that weight.", "The d shell of Y is wide enough to take in part of the neighbours' states, so its weight in the filled states and at the Fermi level can be too high."], "caution": "The crystal's structure or ground state is in some doubt; see the notes after the results.", "structure": {"cell": {"a": 3.537, "c": 16.414}, "sites": [["Y", "2g", 0, 0, 0.1312], ["Y", "2g", 0, 0, 0.4021], ["Mg", "1c", 0.5, 0.5, 0], ["Mg", "2h", 0.5, 0.5, 0.2621], ["Ru", "1d", 0.5, 0.5, 0.5]], "relaxed_in": "r²SCAN", "starting_structure": "a calculated one from the Alexandria database"}, "values": {"filled_shells": {"Y 4d": {"electrons_per_atom": 2.3, "centre_eV": -1.36, "lower_mark_eV": -2.9, "upper_mark_eV": -0.2}, "Ru 4d": {"electrons_per_atom": 7.5, "centre_eV": -1.81, "lower_mark_eV": -2.7, "upper_mark_eV": -1.0}}, "states_at_the_fermi_level_per_eV_per_atom": 0.72, "mean_states_per_eV_per_atom_in_ranges_from_the_fermi_level": {"−1.5 to 0 eV": 0.84, "−0.3 to 0 eV": 0.86, "0 to 0.3 eV": 0.67, "0 to 1.5 eV": 0.74}, "shares_at_the_fermi_level_percent": {"Y 4d": 71, "Ru 4d": 4, "the rest": 24}, "states_at_the_fermi_level_per_eV_per_atom_of_its_element": {"Y 4d": 1.03, "Ru 4d": 0.25}}, "ground_state": {"method": "r²SCAN", "program": "our DFT code", "energy_above_hull_meV_per_atom": 21, "magnetic_order": "ferromagnetic", "kind_of_order_is_decided_in_this_method": false}, "notes_on_the_results": {"notes": ["Within 1.5 eV of the Fermi level the density of states, per eV and atom and averaged over about 0.1 eV, is highest (1.18) at the lower end of that range. Within 1.5 eV of the Fermi level it is lowest (0.53) at +0.75 eV.", "The remaining notes are on the crystal's structure and ground state.", "The magnetic order is undecided, since the lowest states are too close to rank with confidence. DFT often gives a metal weak moments that the real one lacks, so this one's may not be real."]}, "run_times": {"this_property": ["Our DFT code, r²SCAN single point with density of states (8 atoms, 300 k-points, 1,444-point k-mesh for the density of states, spin-polarised): 29 s on 16 vCPUs (AMD EPYC)."]}}